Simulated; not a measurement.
{"formula": "AuInSn", "space_group": "P4_2/mmc", "property": "Bader charges", "method": {"name": "r²SCAN, with Bader's analysis of the density", "program": "our DFT code", "known_error": "In our tests on over 100 crystals, our DFT code's and VASP's mean charges of an element differed by 0.01 e in the median, and by about 0.3 e at most, in perchlorates, where our DFT code's match a calculation with all the electrons."}, "notes": ["A Bader charge is not an oxidation state: in a salt it's usually smaller, and in an alloy it also counts how the atoms share the space.", "Our own script averages the atoms' charges, and gives any maximum of the density on a bond between two like atoms of a non-metal or metalloid to those atoms.", "Electrons between the atoms, as in an electride, count as an atom's unless the density has a maximum there.", "The values leave out spin–orbit coupling.", "The remaining notes are on the crystal's structure and ground state.", "r²SCAN puts grey tin, the reference for Sn, about 0.1 eV per atom too far below white tin, the metal (against the real difference in Mehl et al., arXiv:2010.07168). So a metal's formation energy can be about 0.1 eV too high for each Sn atom, as our fit to measured intermetallics also finds, with a wide scatter. That changes its energy above the hull only where elemental Sn is a competing phase."], "values": {"mean_charges_e": {"Au": -1.04, "In": 0.57, "Sn": 0.47}, "mean_basin_volumes_Å3": {"Au": 26.1, "In": 22.5, "Sn": 24.8}}, "structure": {"cell": {"a": 4.705, "c": 6.627}, "sites": [["Au", "2c", 0, 0.5, 0], ["In", "2e", 0, 0, 0.25], ["Sn", "2f", 0.5, 0.5, 0.25]], "relaxed_in": "r²SCAN", "starting_structure": "a calculated one from the Alexandria database"}, "ground_state": {"method": "r²SCAN", "program": "our DFT code", "energy_above_hull_meV_per_atom": 19, "magnetic_order": "none"}, "run_times": {"this_property": ["Our DFT code, r²SCAN single point with Bader charges (6 atoms, 640 k-points): 19 s on 4 vCPUs (AMD EPYC)."]}}